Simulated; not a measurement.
{"formula": "CsNbB2O6", "space_group": "Pmn2_1", "property": "point defect", "of": {"defect": "interstitial H"}, "method": {"name": "r²SCAN supercell at one k-point, searched from several starting structures in PBEsol, corrected for its size, and set against HSE06's band edges", "program": "VASP 6.6.1, with our DFT code for the band edges and the permittivity, and pydefect 0.10.1 for the correction"}, "notes": ["Charges from +1 to −1 were calculated, in a supercell of 80 atoms whose images lie 11.0 Å apart. There, at one mean-value k-point, away from Γ, VASP relaxed eleven defect structures with PBEsol, and then, with r²SCAN, the best at each charge that the defect held. A relaxation stops, often at its first step in the second functional, once it is predicted to gain under 4 meV more in the first or 8 meV in the second, and that gain is counted. One that runs out of steps may have up to 50 meV left. The size correction (after Kumagai and Oba) uses a static permittivity of 8.4 to 10.6 by axis.", "Only its likeliest places were calculated, so a lower one may have been missed. Only the nearest neighbours are listed, so longer bonds may be left out. In such a compound of Nb, HSE06's gap may be too wide as well as too narrow, and the levels' depths err with it. The edges' error also passes into the formation energies of charged states, and of those with a shallow or localised carrier.", "The remaining notes are on the crystal's structure and ground state.", "In a wide-gap oxide of Ti, V, Nb, Ta, Mo or W, the gap in r²SCAN is typically 0 to 15% below the measured edge of absorption, by our tests."], "caution": "Some of these results are doubtful; see the notes after them.", "structure": {"cell": {"a": 7.579, "b": 3.996, "c": 9.766}, "sites": [["Cs", "2a", 0, 0.0305, 0], ["Nb", "2a", 0, 0.3859, 0.3897], ["B", "4b", 0.1632, 0.5111, 0.678], ["O", "2a", 0, 0.5346, 0.7439], ["O", "2a", 0, 0.937, 0.3889], ["O", "4b", 0.1765, 0.4408, 0.5429], ["O", "4b", 0.191, 0.4346, 0.2551]], "relaxed_in": "r²SCAN", "starting_structure": "a measured one from the Crystallography Open Database"}, "values": {"host_band_gap_eV": 4.82, "stable_charges": [1, 0, -1], "transition_levels": [{"charges": "+1/0", "above_valence_band_eV": 3.66, "below_conduction_band_eV": 1.16, "kind": "electron localised at the defect"}, {"charges": "0/-1", "above_valence_band_eV": null, "below_conduction_band_eV": null}], "formation_energy_with_fermi_level_at_valence_band_top_eV": {"+1": -2.53, "0": 1.13, "-1": 5.39}, "formation_energy_with_fermi_level_in_mid_gap_eV": -0.12, "growth_for_these_energies": {"favours_the_defect": "most", "chemical_potentials_from_elements_at_0_K_eV": {"H": -0.71}, "in_equilibrium_with": ["H₂ gas at 1000 K and 1 bar"]}, "unpaired_electrons": {"+1": 0, "0": 1, "-1": 0}, "capture_of_a_carrier": {"charge_before": 0, "captures": "hole", "zero_phonon_line_eV": 3.66, "relaxation_energy_eV": 0.82, "mean_phonon_energy_meV": 111, "huang_rhys_factor": null, "classical_barrier_to_nonradiative_capture_eV": 2.47, "emission_peak_if_radiative_eV": 2.84, "emission_width_at_300_K_eV": 0.72}}, "ground_state": {"method": "r²SCAN", "program": "our DFT code", "energy_above_hull_meV_per_atom": 0, "magnetic_order": "none"}, "notes_on_the_results": {"notes": ["Aligned by the mean electrostatic potential, HSE06's valence-band top lies 0.74 eV below r²SCAN's, and its conduction-band bottom 0.27 eV above r²SCAN's, whose gap is 3.81 eV with the supercell's settings. Unless it is said below, a deep level stays put while those edges move, so its depth changes by that edge's shift.", "At the level (+1/0) the electron is localised on a single Nb (one with 6 O neighbours). Its energy is taken from the orbital that it fills, in the distorted cell with that orbital empty, since r²SCAN would spread it out, and moves with the conduction-band bottom from r²SCAN to HSE06. The level (0/−1) isn't settled, since if the localised electron comes out too deep, it comes out too near the conduction band. The crossing (+1/−1) doesn't depend on that, and lies 3.96 eV above the valence-band top.", "At a charge of +1, it has 1 O at 0.97 Å. At a charge of −1, it has 1 B at 1.24 Å. At a charge of 0 the defect has the localised electron. 70% of its orbital is on one Nb, with 12% on another Nb nearby. The first Nb's 6 bonds to O, of 1.90 to 2.14 Å, change by between −0.03 and +0.13 Å.", "At a charge of 0 the defect can capture a hole from the valence-band top, which frees 3.66 eV. The atoms then move, by 3.3 amu^½ Å in mass-weighted distance, and give 0.82 eV to phonons, so the emission peaks at 2.84 eV. Of that relaxation, 0.37 eV is the correction for the cell's size, mostly for the ions' polarisation beyond it. The motion and its forces are only those within the cell. By the forces that set off that motion, the phonons' mean energy is 111 meV, and so the Huang–Rhys factor is 7.3. That makes the band 0.71 eV wide at half its height in the cold, and 0.72 eV at 300 K. The two states' parabolas cross 2.5 eV up, which is the classical barrier to capture without light. Any error in HSE06's gap passes into these energies. Stiff modes rule the phonons' mean energy, and far softer ones the atoms' motion, so that Huang–Rhys factor can't be trusted. The hole is taken from its band's edge, though by this method it first traps itself in this crystal, by 0.85 eV, which would lower the zero-phonon line by as much. In our tests in GaN, this method's emission peaks were 0.15 to 0.9 eV too low.", "By this method an electron also traps itself in the perfect crystal, by 0.27 eV, so no more than the rest of its depth binds it to the defect.", "These numbers aren't settled, and are only for information. Counted from the valence-band top, the runs put the level (0/−1) at 4.27 eV.", "H₂ is taken as no richer than at 1000 K and 1 bar, and all else is at 0 K. Steam and hydrogen's other gaseous compounds are counted only as solids at 0 K, so in a crystal that hydrogen reduces easily the true formation energy is higher. With the Fermi level less than 2.53 eV above the valence-band top its energy is below zero, so it would form until it had pushed the Fermi level back."], "on_the_method": {"known_error": "This sort of defect wasn't checked systematically, but donors' levels deeper than 0.1 eV were 0.4 eV from measured ones on average, and anion vacancies' 0.6 eV; formation energies were 0.5 eV off for Schottky and Frenkel pairs, nearly all in halides, and a like calculation of neutral oxygen vacancies was 0.8 eV off."}}, "run_times": {"this_property": ["Our DFT code, r²SCAN single point (20 atoms, 36 k-points): 16 s on 4 vCPUs (Intel Xeon).", "Our DFT code, HSE06 single point with band energies (20 atoms, 20 k-points, bands at 4 k-points): 45 s on 16 vCPUs (AMD EPYC).", "Our DFT code, r²SCAN single point with band energies (20 atoms, 72 k-points, bands at 4 k-points): 23 s on 4 vCPUs (AMD EPYC).", "Our DFT code, r²SCAN DFPT Γ-point phonons, permittivity and Born charges with their ground state (20 atoms, 36 k-points, further k-points of its own for the field's response): 57 s on 16 vCPUs (AMD EPYC).", "pydefect, finite-size charge corrections, 18 runs: 2 to 5 s each on 4 vCPUs, summing to 50 s.", "Its runs, timed or not, include those on the perfect crystal, and any on an element, but not those behind its hull of competing phases."]}}